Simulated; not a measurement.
{"formula": "CoW2Cl10", "space_group": "Cc", "property": "relaxed structure and formation energy", "method": {"name": "r²SCAN+U+rVV10 (U = 2.3 eV on Co and 3 eV on W)", "program": "dft", "known_error": "On oxides and halides with a U in our tests, it missed measured formation enthalpies by 0.03 eV per atom and volumes by 2% on average. Its competing phases and elements may have used one too. Put on one zero, their energies agreed within 0.13 meV per atom in nine of ten, but about one magnetic run in fifty ended in another state."}, "notes": ["A learned potential took the relaxation's first steps, and DFT finished it. No distortion of lower symmetry was looked for, except any that an order of spins or orbitals brings, so the crystal may be unstable against one.", "The values with spin–orbit coupling rest on a further run, with no atom moved and the spins started along c. All the others leave it out.", "The hull is built from a list of measured and predicted phases of these elements, in the same method. Most of those were relaxed by a learned potential and then loosely by DFT, which in a few left the potential's cell as it was.", "The energies of the metals with a U, and of O₂, F₂ and Cl₂, each have a shift that is fitted to measured formation enthalpies.", "A label such as W1 counts that element's sites, in the structure's order.", "The formation energy is relative to Co's fitted energy, W's fitted energy and Cl₂'s fitted energy.", "Our list of phases has no other structure of this formula, so none was compared.", "The formation energy isn't corrected for spin–orbit coupling.", "The magnetic orders were compared without spin–orbit coupling, which is strong on W, and can change which is lowest.", "r²SCAN+U+rVV10 can choose the wrong magnetic order, or give one to a crystal that really has none.", "With a U, an order of the d orbitals can distort a crystal far more than it really does."], "caution": "Some of these results are doubtful; see the notes after them.", "structure": {"cell": {"a": 6.169, "b": 17.815, "c": 11.764, "beta": 101.45}, "sites": [["Co", "4a", 0, 0.0404, 0], ["W", "4a", 0.0034, 0.2452, 0.0012], ["W", "4a", 0.0045, 0.4516, 0.0019], ["Cl", "4a", 0.1123, 0.1524, 0.8833], ["Cl", "4a", 0.1165, 0.3452, 0.8838], ["Cl", "4a", 0.1359, 0.0466, 0.3784], ["Cl", "4a", 0.1365, 0.4533, 0.3837], ["Cl", "4a", 0.1605, 0.2486, 0.388], ["Cl", "4a", 0.3468, 0.2506, 0.1142], ["Cl", "4a", 0.3669, 0.045, 0.1197], ["Cl", "4a", 0.3739, 0.4533, 0.1253], ["Cl", "4a", 0.3921, 0.1549, 0.6192], ["Cl", "4a", 0.3931, 0.3473, 0.619]], "relaxed_in": "r²SCAN+U+rVV10 (U = 2.3 eV on Co and 3 eV on W)", "before_relaxation": {"source": "a calculated one from the Materials Project", "space_group": "C2/c", "cell": {"a": 6.149, "b": 16.609, "c": 12.303, "beta": 99.68}, "sites": [["Co", "4e", 0, 0.0567, 0.25], ["W", "4e", 0, 0.2732, 0.25], ["W", "4e", 0, 0.4323, 0.25], ["Cl", "8f", 0.1114, 0.1616, 0.1386], ["Cl", "8f", 0.1292, 0.3532, 0.1145], ["Cl", "8f", 0.1321, 0.4581, 0.6433], ["Cl", "8f", 0.1486, 0.0523, 0.641], ["Cl", "8f", 0.1593, 0.2417, 0.6435]]}}, "values": {"formation_energy_eV_per_atom": -1.002, "energy_above_hull_meV_per_atom": 18, "band_gap_eV": 0.54, "gap_is_direct": false, "least_direct_gap_eV": 0.58, "density_g_per_cm3": 4.09, "volume_Å3_per_atom": 24.37, "magnetic_order": "ferrimagnetic", "kind_of_order_is_decided_in_this_method": false, "net_moment_μB_per_formula_unit": 1.0, "band_gap_with_spin_orbit_eV": 0.48, "dimensions_of_bonding": 2, "is_polar": false, "nearest_neighbours_Å": {"W–Cl": 2.27, "Co–Cl": 2.37}, "neighbours": {"Co": "6 Cl at 2.37 to 2.60 Å [CoCl₆ octahedron, angles 79 to 98°]", "W1": "6 Cl (2 at 2.27, 2 at 2.34 and 2 at 2.44 Å) [WCl₆ octahedron]", "W2": "6 Cl at 2.42 to 2.53 Å [WCl₆ octahedron, angles 83 to 93°]", "Cl1, Cl3, Cl4, Cl7, Cl8 and Cl10": "1 W at 2.34 to 2.45 Å and 1 Co at 2.37 to 2.60 Å (W–Cl–Co 91 to 95°)", "Cl2 and Cl9": "2 W at 2.44 to 2.53 Å (96° apart)", "Cl5 and Cl6": "1 W at 2.27 Å"}, "shortest_distances_of_other_pairs_Å": {"Co–W": 3.45, "W–W": 3.68}, "lowest_mixture_of_other_formulas": [{"formula": "WCl5", "space_group": "P-1", "share_of_atoms": 0.462, "formation_energy_eV_per_atom": -0.957, "structure_is_by_analogy": true}, {"formula": "WCl3", "space_group": "R-3", "share_of_atoms": 0.308, "formation_energy_eV_per_atom": -1.085}, {"formula": "CoCl2", "space_group": "R-3m", "share_of_atoms": 0.231, "formation_energy_eV_per_atom": -1.06, "structure_is_from": "the Materials Project"}], "energy_above_that_mixture_meV_per_atom": 18}, "notes_on_the_results": {"notes": ["The crystal's relaxation moved far from the starting structure.", "The crystal's structure is within 0.1 Å of space group C2/c.", "The crystal's relaxation began in space group C2/c with 26 atoms in the primitive cell, and didn't keep that symmetry.", "Through its 6 Cl, Co shares edges with 3 W. Through its 6 Cl, W1 shares edges with 1 Co and 1 W. Through its 6 Cl, W2 shares edges with 2 Co and 1 W.", "The strongest bonds, judged by their lengths, form layers, and the shortest contact between those is Cl–Cl at 3.51 Å.", "The magnetic order is undecided, since the lowest states are too close to rank with confidence.", "Occupations of the d shells' natural orbitals, out of 1 for each spin, with U = 2.3 eV on Co and 3 eV on W: Co, majority 1.00 × 5 and minority 0.99 × 2, 0.15, 0.13, 0.04; W1, majority 0.98, 0.47, 0.41, 0.37, 0.36 and minority 0.43, 0.40, 0.28, 0.27, 0.16; W2, majority 0.98 × 2, 0.97, 0.34, 0.32 and minority 0.28, 0.27, 0.10 × 2, 0.09.", "The electrons with a U may settle in several states, and this is the lowest that a search found in this cell. The orbitals with a U have less symmetry than the starting structure, and the atoms were free to follow.", "The band gap is indirect, from a point near k = (0.54, 0.04, −0.07) to Γ. Both edges of the gap belong to the majority spin. The least direct gap within one spin lies at Γ. Here k is in the reciprocal axes of the conventional cell.", "A U works against bonds between atoms of Mo or W, and favours moments in their place. In our tests the U stretched the Mo–Mo pairs of four halides 0.6 to 0.7 Å beyond their measured lengths, which r²SCAN alone missed by 0.2 to 0.3. It stretched two other crystals' by 0.2, and left several as they were. In this crystal, atoms of Mo or W have moments, and their polyhedra share edges or faces. Not all such neighbours really bond. But if these do, their moments, their couplings and the gap may be false, and a form with shorter bonds may be more stable.", "The gap in r²SCAN+U+rVV10 may be too narrow, but a U on Mo or W can also open a gap in a crystal that is really a metal."]}, "run_times": {"relaxation_and_ground_state": ["The learned potential PET-OMat, first guess at the structure, which DFT may not use (26 atoms): 8 s on 4 vCPUs (AMD EPYC).", "r²SCAN+U+rVV10 single point, 16 runs: from 13 s (26 atoms, 12 k-points, spin-polarised, light settings) to 66 s (26 atoms, 48 k-points, spin-polarised, light settings) on 16 vCPUs, summing to 9.8 min.", "r²SCAN+U+rVV10 search for the lowest filling of the orbitals, 3 runs (26 atoms, 5 k-points, spin-polarised, light settings): 99 s to 17 min each on 4 vCPUs (AMD EPYC), summing to 30 min.", "r²SCAN+U+rVV10 relaxation, 3 runs (26 atoms, spin-polarised): from 2.2 min (16 k-points, 16 steps) to 3.0 min (45 k-points, 8 steps) on 16 vCPUs (AMD EPYC), summing to 7.4 min.", "r²SCAN+U+rVV10 relaxation, 7 runs (26 atoms, spin-polarised): from 17 min (72 k-points, 6 steps) to 38 min (72 k-points, 8 steps) on 16 vCPUs (AMD EPYC), summing to 3.1 h.", "r²SCAN+U+rVV10 relaxation, 4 runs (26 atoms, spin-polarised): from 10 min (72 k-points, 2 steps) to 38 min (45 k-points, 11 steps) on 32 vCPUs (AMD EPYC), summing to 97 min.", "r²SCAN+U+rVV10 single point, 29 runs (spin-polarised): from 77 s (26 atoms, 12 k-points, light settings) to 9.3 min (52 atoms, 20 k-points, light settings) on 16 vCPUs (AMD EPYC), summing to 2.1 h.", "r²SCAN+U+rVV10 single point (26 atoms, 72 k-points, spin-polarised): 6.8 min on 32 vCPUs (AMD EPYC).", "r²SCAN+U+rVV10 single point with band energies, 3 runs (26 atoms, spin-polarised): from 36 s (24 k-points, bands at 18 k-points) to 1.9 min (72 k-points, bands at 91 k-points) on 16 vCPUs (AMD EPYC), summing to 4.0 min.", "r²SCAN+U+rVV10+SOC single point with band energies (26 atoms, 24 k-points, bands at 18 k-points): 8.6 min on 16 vCPUs (AMD EPYC).", "Together these used 149 vCPU-hours."]}}